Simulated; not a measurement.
{"formula": "K2NpSnS4", "space_group": "P2/m", "property": "band gap", "method": {"name": "HSE06, without phonons or spin–orbit coupling", "program": "dft", "known_error": "We have no test on such magnets, and in our tests on four magnetic dioxides of actinides HSE06 missed the measured gap by 0.3 eV on average."}, "notes": ["Whether the gap is direct is judged in the zone of the magnetic cell, which is twice as large as the crystal's primitive cell and folds its bands.", "Spin–orbit coupling, which is left out, splits a partly filled f shell, and may change this gap markedly.", "The remaining notes are on the crystal's structure and ground state.", "A partly filled 5f shell has several states in r²SCAN, and a calculation can end in one that is up to 0.1 eV per atom above the lowest, with another gap and another ranking of the magnetic orders.", "The ground state's moments on neptunium are the spins alone, without the orbital moments that spin–orbit coupling brings. The real moments on neptunium, and their order, may be quite different, or they may vanish.", "r²SCAN puts the filled 5f levels of neptunium too high and the empty ones too low, so the real gap may be much wider than r²SCAN's.", "r²SCAN+rVV10 can choose the wrong magnetic order, or give one to a crystal that really has none."], "values": {"band_gap_eV": 1.28, "gap_type": "indirect", "least_direct_gap_eV": 1.35, "band_gap_with_spin_orbit_eV": null}, "structure": {"cell": {"a": 7.258, "b": 4.107, "c": 7.493, "beta": 107.78}, "sites": [["K", "1a", 0, 0, 0], ["K", "1e", 0.5, 0.5, 0], ["Np", "1f", 0, 0.5, 0.5], ["Sn", "1g", 0.5, 0, 0.5], ["S", "2m", 0.2217, 0, 0.7033], ["S", "2n", 0.2433, 0.5, 0.2955]], "relaxed_in": "r²SCAN+rVV10", "starting_structure": "a calculated one from the Alexandria database"}, "ground_state": {"method": "r²SCAN+rVV10", "program": "dft", "energy_above_hull_meV_per_atom": 13, "band_gap_eV": 0.56, "band_gap_with_spin_orbit_eV": 0.54, "magnetic_order": "antiferromagnetic"}, "notes_on_the_results": {"notes": ["HSE06 with spin–orbit coupling isn't set up here for magnets. The change that the coupling makes in r²SCAN+rVV10 would leave a gap of 1.26 eV, but what it does to this partly filled shell there needn't hold in HSE06."]}, "run_times": {"this_property": ["HSE06 single point with band energies, 2 runs (16 atoms, 20 k-points, bands at 11 k-points, spin-polarised): 8.2 to 45 min each on 16 vCPUs.", "PBEsol+U single point, 2 runs (16 atoms, 6 k-points, spin-polarised): 20 s to 3.2 min each on 4 vCPUs (Intel Xeon).", "PBEsol+U search for the lowest filling of the orbitals (16 atoms, 6 k-points, spin-polarised, light settings): 2.4 min on 4 vCPUs (Intel Xeon).", "Together these used 15 vCPU-hours."]}}